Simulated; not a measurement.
{"formula": "Ca2Cu3O4Br2", "space_group": "I4/mmm", "property": "band gap", "method": {"name": "HSE06, without phonons or spin–orbit coupling", "program": "dft", "known_error": "In our tests on nine magnetic oxides of copper, HSE06's gap was always wider than the measured one, by 1.4 eV on average."}, "notes": ["The least direct gap is taken within one spin.", "Excitations within a partly filled d shell can absorb light far below this gap.", "Coordinates of k are in the reciprocal axes of the conventional cell.", "The remaining notes are on the crystal's structure and ground state.", "r²SCAN can choose the wrong magnetic order, or give one to a crystal that really has none."], "caution": "The crystal's structure or ground state is in some doubt; see the notes after the results.", "values": {"band_gap_eV": 2.79, "gap_type": "indirect", "valence_top_at": "zone-boundary point k = (0, 0, 1)", "conduction_bottom_at": "zone-boundary point k = (0.5, 0.5, 0.5)", "least_direct_gap_eV": 3.78, "least_direct_gap_at": "zone-boundary point k = (0.5, 0, 0.5)", "sizes_of_the_largest_moments_within_atomic_spheres_μB": {"Cu": 0.72}}, "structure": {"cell": {"a": 5.412, "c": 12.619}, "sites": [["Ca", "4e", 0, 0, 0.3741], ["Cu", "2a", 0, 0, 0], ["Cu", "4c", 0, 0.5, 0], ["O", "8h", 0.2554, 0.2554, 0], ["Br", "4d", 0, 0.5, 0.25]], "relaxed_in": "r²SCAN", "starting_structure": "a calculated one from the Open Quantum Materials Database"}, "ground_state": {"method": "r²SCAN", "program": "dft", "energy_above_hull_meV_per_atom": 29, "band_gap_eV": 0.51, "magnetic_order": "ferrimagnetic", "kind_of_order_is_decided_in_this_method": false}, "notes_on_the_results": {"notes": ["Both edges belong to the majority spin.", "The remaining notes are on the crystal's structure and ground state.", "The magnetic order is undecided, since the lowest states are too close to rank with confidence.", "The gap depends on the order: in r²SCAN and on the same k-points, another state, with opposed spins and no net moment, has a gap that is 0.06 eV narrower."]}, "run_times": {"this_property": ["HSE06 single point with band energies (11 atoms, 48 k-points, bands at 4 k-points, spin-polarised): 39 s on 16 vCPUs (Intel Xeon)."]}}